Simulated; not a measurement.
{"formula": "TmCrO4", "space_group": "I4_122", "property": "Bader charges", "method": {"name": "r²SCAN+U (U = 1 eV on Cr), with Bader's analysis of the density", "program": "our DFT code", "known_error": "In our tests on ten compounds of lanthanides with 4f in the core, our DFT code's charge on the lanthanide was 0.03 to 0.08 e higher than VASP's, and no other element's differed by more."}, "notes": ["A Bader charge is not an oxidation state: in a salt it's usually smaller, and in an alloy it also counts how the atoms share the space.", "Our own script averages the atoms' charges, and gives any maximum of the density on a bond between two like atoms of a non-metal or metalloid to those atoms.", "The remaining notes are on the crystal's structure and ground state.", "Tm is calculated as trivalent, with its 4f electrons held in the core, so their moment and levels are left out. Its PAW file is pslibrary's, regenerated with an added f projector that was set by agreement with VASP.", "Tm's empty 4f level may really lie below the conduction band, and narrow the gap.", "r²SCAN+U can choose the wrong magnetic order, or give one to a crystal that really has none.", "With a U, an order of the d orbitals can distort a crystal far more than it really does."], "caution": "The crystal's structure or ground state is in some doubt; see the notes after the results.", "structure": {"cell": {"a": 7.012, "c": 6.173}, "sites": [["Tm", "4a", 0, 0, 0], ["Cr", "4b", 0, 0, 0.5], ["O", "16g", 0.0047, 0.1848, 0.3237]], "relaxed_in": "r²SCAN+U (U = 1 eV on Cr)", "starting_structure": "a measured one from the Crystallography Open Database"}, "values": {"mean_charges_e": {"Tm": 2.28, "Cr": 2.11, "O": -1.1}, "mean_basin_volumes_Å3": {"Tm": 11.7, "Cr": 7.5, "O": 14.2}}, "ground_state": {"method": "r²SCAN+U", "program": "our DFT code", "energy_above_hull_meV_per_atom": 0, "magnetic_order_without_4f_moments": "ferromagnetic"}, "notes_on_the_results": {"notes": ["The remaining notes are on the crystal's structure and ground state.", "The crystal's structure is within 0.1 Å of space group I4_1/amd.", "The crystal's relaxation began in space group I4_1/amd with 12 atoms in the primitive cell, and didn't keep that symmetry.", "Learned potentials relaxed some other structures of this formula and put them higher, and DFT didn't calculate them, so one may still be lower.", "In our tests on oxides of tetravalent or pentavalent Cr, so narrow a gap in r²SCAN with a U was typically a quarter of HSE06's. So it may be several times too narrow, though the only one that we could set against measurement was too wide."]}, "run_times": {"this_property": ["Our DFT code, r²SCAN+U single point with Bader charges (12 atoms, 256 k-points, spin-polarised): 50 s on 4 vCPUs (AMD EPYC)."]}}